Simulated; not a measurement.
{"fragment": "CHCHCH", "formula": "C3H3", "covered_by": "Si*, 16 in the cell, or 15.3 a nm²", "face": "δ-Ni₂Si(100)", "about": "Part of a network of reactions for the thermal atomic layer deposition of Ni2Si on itself. The slab was cut from the crystal at rev-vdW-DF2's lattice (a = 5.016, b = 3.715, c = 7.040 Å), and is 6.9 Å thick, with its lowest 44% of atoms held and Ni outermost. In rev-vdW-DF2 it had the lowest surface energy, by only 1 to 3%, of 57 endings of 9 low-index faces that aren't polar, each in its smallest cell, at chemical potentials midway between those of the film's equilibria with its two neighbouring solids. In rev-vdW-DF2's tests of this slab with Cl, CO and an adatom, a finer k-mesh than the energies' moved an energy of adsorption by up to 0.007 eV (0.5%), a wider cell (where the site was the same) by 0.009 eV (0.7%), and more held layers by 0.07 eV (5.0%), where the percentages are of those energies' mean size. The film is taken to be this form of the crystal, though it may grow in another, or be amorphous.", "method": "Plane-wave PAW DFT in our DFT code. rev-vdW-DF2 made the structures and vibrations, from starts that learned potentials proposed, and r²SCAN+rVV10, optB88-vdW and RPBE are single points on those structures. optB88-vdW is close kin to rev-vdW-DF2, so their agreement shows little. RPBE has no dispersion, so it binds large fragments too weakly, to the slab and to each other. A star marks what is adsorbed. Energies are electronic, with no zero-point energy unless they say so. PET-MAD ran with D3 dispersion. The slab is Ni48Si24, with its lowest 32 atoms held, in a cell of 1.05 nm² by 25 Å, with a dipole correction. Its k-mesh is 2×2 shifted for structures and 3×3 for energies, which are extrapolated from a Gaussian smearing of 0.2 eV. Each energy had a search for lower electronic states. rev-vdW-DF2's also tested for a magnet, and the other methods have spin only where it found one. In a bond or a structure the slab's atoms are marked (s) and the layer's (l), and z is from the slab's highest atom under the layer alone. Atoms count as bonded within 1.22 times the sum of their covalent radii plus 0.1 Å, and hollows of different stacking aren't told apart. Wavenumbers are with the slab held still, so by the reduced mass the stretch of a bond to one of its atoms is too low, by up to about half where that atom is much the lighter. The layer is held still too, so the stretch of a heavy atom's bond to one of its light atoms can be several times too low. The layer serves as the surface. Its atoms stay near their places in the lowest arrangement found in which all touch the slab, and none of the slab's moves by over about 1.8 Å. Each energy is taken against that layer alone. Whatever the equation names is added to the whole layer. Whether such a layer would form, or last at a process's temperature, isn't tested here.", "the_layer_alone_in_rev-vdW-DF2": {"copies_by_their_bonds": {"Si to 3 Ni and 2 Si": 5, "Si to 1 Ni": 4, "Si to 2 Ni": 3, "Si to 2 Ni and 1 Si": 2, "Si to 3 Ni and 3 Si": 1, "Si to 3 Ni": 1}, "contacts_of_bonding_length_between_copies": {"Si–Si": 23}}, "known_errors": ["Against 9 binding energies of H, O and small molecules on Ru, Rh and Ir, derived from measurements, the mean absolute error was 0.33 eV (29% of the mean size) in rev-vdW-DF2, 0.49 (43%) in r²SCAN+rVV10, 0.33 (29%) in optB88-vdW and 0.29 (25%) in RPBE. In rev-vdW-DF2, all of them were too strong. RPBE's error is mostly that of NH₃ and two alkanes, which it binds too weakly or not at all. In rev-vdW-DF2, 7 differences between them of over 0.2 eV (0.61 on average) were 25% off, and 100% had the right sign. So rev-vdW-DF2 missed our pass mark (0.2 eV and 25%, with differences under 50% off and 85% right in sign). Trends between faces are barely tested. No measured case had a halogen, a precursor or a large ligand, or was on Mo or a compound.", "That check is of clean faces. Among spectators only two values were checked, water's binding among O on Ru and CO's barrier to burning among O on Rh (with 0.44 of a layer, against the measured 0.5), and the mean absolute error was 0.18 eV (20% of the mean size) in rev-vdW-DF2, 0.33 (37%) in r²SCAN+rVV10, 0.18 (21%) in optB88-vdW and 0.27 (30%) in RPBE. These are too few for a pass.", "A lower arrangement may exist. A fragment that is no step's reactant has seldom had such a start.", "Of 161 random states and tops on covered faces, a search twice as long from another seed found one lower by over 0.1 eV for 29 (18%), by 1.12 eV at most, and only a higher one for 25. It found one for 1 of the 2 that had none.", "In 14 random cases with no spin in the narrower cells, VASP's r²SCAN+rVV10 gave the saddles' heights over their two ends within 0.008 eV of this program's on average (1.0% of their mean size), and 0.04 eV at worst."], "search": "The learned potential PET-MAD relaxed 112 starts, and then 64 changes to the lowest. Another learned potential relaxed the lowest again, with more starts. DFT relaxed 3 of the proposed structures.", "reaction": "3 CH4(g) → CHCHCH* + 4.5 H2(g)", "its_energy_eV": {"covered": {"rev-vdW-DF2": 2.98, "r²SCAN+rVV10": 3.32, "optB88-vdW": 2.92, "RPBE": 3.96, "range": "1.04 eV, 32% of their mean size (0.40 eV without RPBE)", "signs": "agree"}, "clean": {"rev-vdW-DF2": 3.17, "r²SCAN+rVV10": 3.37, "optB88-vdW": 3.22, "RPBE": 4.17}}, "rise_from_the_clean_face_eV": {"rev-vdW-DF2": -0.19, "r²SCAN+rVV10": -0.05, "optB88-vdW": -0.3, "RPBE": -0.21, "range": "0.25 eV, 133% of their mean size (0.25 eV without RPBE)", "signs": "agree"}, "in_rev-vdW-DF2": {"bonded": "C to 1 Si; C to 2 Si", "bonded_on_the_clean_face": "C to 1 Ni and 1 Si; C to 1 Ni; C to 2 Ni and 1 Si", "bonds_to_the_slab_Å": {"C1–Si(l)": [1.86], "C5–Si(l)": [1.91, 1.93]}, "own_bonds_Å": {"C1–H2": 1.1, "C1–C3": 1.35, "C3–H4": 1.1, "C3–C5": 1.47, "C5–H6": 1.11}, "bader_charge_e": -1.9, "bader_charges_e": {"C1": -0.74, "H2": 0.04, "C3": -0.01, "H4": 0.03, "C5": -1.25, "H6": 0.03}, "work_function_eV": {"the_layer_alone": 4.84, "with_it": 4.64}, "structure_Å": "C1 0.00 0.00 3.31; H2 -0.51 0.38 4.20; C3 1.23 -0.54 3.47; H4 1.67 -0.53 4.48; C5 2.09 -1.11 2.42; H6 3.15 -0.99 2.72; Si(l) -1.04 -0.02 1.76; Si(l) 2.09 -0.23 0.71; Si(l) 2.12 -2.88 1.72"}, "run_times": ["a search for a fragment's layers with the learned potential PET-MAD (97 atoms): 3,870 s on 16 vCPUs (AMD EPYC).", "anneals by molecular dynamics, and relaxations with a learned potential, and not DFT (88 atoms): 92 s on one shared H100.", "relaxations with a learned potential, and not DFT, 2 runs (88 to 94 atoms): 1 to 16 s each on one shared H100.", "rev-vdW-DF2 relaxation of a slab in our DFT code, 8 runs (88 to 94 atoms): 44 to 293 s each on 16 vCPUs (AMD EPYC, Intel Xeon).", "rev-vdW-DF2 single point on a slab in our DFT code, with a search for lower electronic states, 4 runs (88 to 94 atoms): 24 to 1,283 s each on 16 vCPUs (AMD EPYC, Intel Xeon).", "a search for a fragment's poses with the learned potential PET-MAD (94 atoms): 842 s on 16 vCPUs (Intel Xeon).", "r²SCAN+rVV10 single point on a slab in our DFT code, with a search for lower electronic states, 2 runs (88 to 94 atoms): 180 to 323 s each on 16 vCPUs (AMD EPYC, Intel Xeon).", "optB88-vdW single point on a slab in our DFT code, with a search for lower electronic states, 2 runs (88 to 94 atoms): 46 to 67 s each on 16 vCPUs (AMD EPYC).", "RPBE single point on a slab in our DFT code, with a search for lower electronic states, 2 runs (88 to 94 atoms): 42 to 77 s each on 16 vCPUs (AMD EPYC).", "rev-vdW-DF2 force constants of an adsorbate by finite differences in our DFT code (94 atoms): 511 s on 16 vCPUs (AMD EPYC)."]}